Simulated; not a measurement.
{"reaction": "[Pd(C₂H₄NO₂)(H₂O)₂]⁺ + C₂H₄NO₂⁻ ⇌ [Pd(C₂H₄NO₂)₂] + 2 H₂O", "what": "Binding of C₂H₄NO₂⁻, to give Pd(II) with 2 × glycinate, at a net charge of 0", "ligand": {"name": "glycinate", "as_a_neutral_molecule": "C₂H₅NO₂", "SMILES_without_its_movable_protons,_and_with_its_donors_numbered": "[NH2:1]CC([O-:2])=[O:3]"}, "about": "An equilibrium in water at 25 °C and infinite dilution, of the sort that decides what wet etches, cleans and polishes dissolve and keep in solution. A complex here has one central atom, and is given in its lowest form found, with whatever number of bound waters that has. Ions and ligands are crossed to fill series, so many of these species would really precipitate, polymerise or react further, or form too slowly to be seen, and none of that is considered.", "series": ["Binding of C₂H₄NO₂⁻, to give M(II) with 2 × glycinate, at a net charge of 0", "Binding of L, with a charge of −1, to give Pd(II) with 2 × L, at a net charge of 0", "Binding of C₂H₄NO₂⁻, to give Pd(II) with n × glycinate, at a net charge of +2 − n"], "method": {"solvent": "There are two models of the water, both inside a continuum. The fuller one gives each solute 12 explicit outer waters, beyond any that are bound to its centre. The other has no outer waters. The continuum has no hydrogen bonds, and hydrates small or highly charged ions too weakly, so without outer waters a reaction that neutralises charge is often too favourable by many powers of ten.", "structures": "The learned potential OrbMol-v2, with a cheap continuum and corrections from DFT, searched the number of bound waters, the donors, the protons' places, the shape and the conformation. The lowest forms were then relaxed in B3LYP-D4 by PySCF, in C-PCM water with SMD's radii, with def2-SVP on H to F, def2-TZVP on heavier atoms (less the main groups' f functions), and diffuse functions on N, chalcogens and halogens. They were ranked by their free energy in ωB97M-V, the main method, less 8 kJ/mol for each bound water, which is our estimate of its gain from outer waters. The lowest was given outer waters, as were any close second and any likely form with one or two more bound waters, which may last only among outer ones. The lowest of those was then taken, by that method and the potential's vibrations, or by DFT's own where those were in doubt. It's used in every method. The model with no outer waters uses the form from which that cluster was begun, which needn't be its own lowest. Except under its clusters, a species is described below as it is with no outer waters.", "outer_waters": "The learned potential searched about 250 arrangements of the outer waters on that form, and B3LYP-D4 relaxed the whole of the likeliest cluster in which the solute keeps its protons and ligands. Its vibrations are from one-sided differences of DFT's forces, less the potential's estimate of their anharmonic error. A solute X has the chemical potential of X(H₂O)₁₂, less that of (H₂O)₁₂ at a twelfth of the liquid's concentration. One minimum so stands for the liquid's many arrangements. Bound waters may come off as it relaxes, which leaves more than 12 outer ones, and those further ones are subtracted at water's own chemical potential. The solute's conformation isn't searched again among the waters, so it may keep an inner hydrogen bond that they would really open. A free ligand, or an ion with only water's ligands, usually has the mean of two or three independent searches. Any CCSD(T) value with outer waters is ωB97M-V's, plus what CCSD(T) changes in the reaction without them, in which each proton is for this counted as H₃O⁺ less H₂O. There is none if a species has another form among the waters.", "free_energies": "All methods share the terms for nuclear motion: a rigid rotor with B3LYP-D4's unscaled harmonic vibrations, from differences of its forces, with Grimme's free-rotor entropy for modes under about 100 cm⁻¹. Small imaginary wavenumbers, which waters' nearly free turns often give, count as real. The terms include the spin's multiplicity and the symmetry number, which for a complex and its clusters is that of its donors on the nearest ideal polyhedron, halved if it's chiral and its ligand isn't. A linear complex has the whole molecule's, if that is larger. Other forms, conformers and orbital degeneracy aren't counted. Solutes are at 1 mol/L, and water is the pure liquid.", "energies": "Final energies are single points by PySCF, in the def2-TZVPD basis with density fitting, in SMD's continuum of water at 25 °C, with SMD18's radii for Br and I and at least 2 Å for each metal. Elements past Kr have def2's scalar-relativistic core potentials, and there is no other relativity, no spin–orbit coupling and no counterpoise correction. The second continuum is C-PCM, with 1.2 times the van der Waals radii (1.32 Å for H, and at least 2.4 Å for metals) and no surface tensions. The values in a vacuum are on the same structures. There most ions with two or more negative charges don't bind their last electrons, which only the basis holds in. CCSD(T) is a composite estimate of its basis limit in a vacuum, with ωB97M-V's solvation energy added: Hartree–Fock in quadruple zeta, MP2's correlation extrapolated from triple and quadruple zeta (both by PySCF), and Psi4's DLPNO-CCSD(T) less its local MP2 in triple zeta, with its normal cut-offs, but for a tight one on pairs and looser ones on triples. The bases are jun-cc-pV(n+d)Z for H, B to F and Al to Cl, cc-pwCVnZ for the d block, and aug-cc-pwCVnZ less its highest diffuse shell for the heavier p block, with core potentials from Cu on. The d block's outer cores and the heavier p block's d shells are correlated, and other cores are frozen. On 14 small reactions of ours, the local approximation was 0.014 eV (0.6% of their mean size) from canonical CCSD(T) on average, and at most 0.04 eV (3%), and bound every complex a little too weakly.", "water": "With outer waters, a water molecule's chemical potential is the step from (H₂O)₁₂ to (H₂O)₁₃, by the means of about 16 searches of each. Without them, it's that of one molecule in the continuum, at 55.34 mol/L.", "properties": "Charges, spins and Wiberg's bond orders are of ωB97M-V's orbitals in SMD, in intrinsic atomic orbitals that are built on the free atoms' Hartree–Fock orbitals. The frontier levels are that calculation's too, where the lowest empty one is often a diffuse state, and the dipole is about the centre of mass.", "tests": "Of 464 species that were searched again with twice the starts, 13 came out over 14 kJ/mol lower with outer waters, which is 2.5 powers of ten in a constant, and 13 as much higher. The largest fall was 25 kJ/mol. Of 925 searches of outer waters on ions that had several, 1 ended over 25 kJ/mol above their middle one, or the lower of two. Such a stray is left out, but wouldn't be noticed in a complex with a ligand, which nearly always has only one. In 189 reactions with no outer waters, ωB97M-V/def2-QZVPPD was 2.9 kJ/mol from the main method on average (4.2% of their free energies' mean size). In 189 reactions with no outer waters, ωB97M-V by Psi4 was 0.9 kJ/mol from the main method on average (1.3% of their free energies' mean size).", "runs": "The runs below include those on rival forms, whose warnings needn't apply to the forms that are used."}, "doubts": ["Some of these results are doubtful; see the notes after them."], "results": [{"model": "with 12 outer waters", "equation": "[Pd(C₂H₄NO₂)(H₂O)₂]⁺ + C₂H₄NO₂⁻ ⇌ [Pd(C₂H₄NO₂)₂] + 2 H₂O", "known_error": "Against 553 binding constants that were measured, or follow from measured constants, ωB97M-V's values with 12 outer waters were 2.5 powers of ten off on average (50% of their mean size), with a mean error of +1.8. The other methods' average misses were: PBE0-D3(BJ) 3.3, r²SCAN-D4 2.9, CCSD(T) 2.5 (on 131). Between like-charged cases that differ only in the ion or the ligand, the 2741 changes were off by 67% of their measured mean size, and 92% of the 1754 of a power of ten or more had the right sign. Within one oxidation state, the 2708 changes were off by 67% of their measured mean size, and 92% of the 1736 of a power of ten or more had the right sign. The check of ωB97M-V, whose marks were 2 powers of ten, 50% and 85%, was missed. For the 172 with a ligand that we class, like this one, as binding by two donors, the mean error was +2.3, with a standard deviation of 1.8. For the 47 with this case's charges, the mean error was +0.0, with a standard deviation of 2.1. For the 11 with this ion, the mean error was +0.3, with a standard deviation of 1.9. For the 20 with this ligand, the mean error was +0.5, with a standard deviation of 1.9.", "scatter": "Independent searches of one solute's outer waters scatter by about 6 kJ/mol, which here is a standard deviation of about 1.5 in the value.", "log₁₀ K of binding": {"ωB97M-V": 12.2, "PBE0-D3(BJ)": 13.5, "r²SCAN-D4": 11.7, "CCSD(T)": 13.5}, "agreement": "The 4 methods agree in sign, and span 1.8, or 15% of ωB97M-V's value. They share the structures and the model of the water, whose errors aren't in that spread."}, {"model": "with no outer waters", "equation": "[Pd(C₂H₄NO₂)(H₂O)₂]⁺ + C₂H₄NO₂⁻ ⇌ [Pd(C₂H₄NO₂)₂] + 2 H₂O", "known_error": "Against 553 binding constants that were measured, or follow from measured constants, ωB97M-V's values with no outer waters were 9.3 powers of ten off on average (185% of their mean size), with a mean error of +9.3. The other methods' average misses were: PBE0-D3(BJ) 10.0, r²SCAN-D4 10.1, LC-ωPBE-D3(BJ) 10.4, CCSD(T) 9.1 (on 188). Between like-charged cases that differ only in the ion or the ligand, the 2741 changes were off by 121% of their measured mean size, and 93% of the 1754 of a power of ten or more had the right sign. Within one oxidation state, the 2708 changes were off by 120% of their measured mean size, and 93% of the 1736 of a power of ten or more had the right sign. The check of ωB97M-V, whose marks were 2 powers of ten, 50% and 85%, was missed. For the 172 with a ligand that we class, like this one, as binding by two donors, the mean error was +9.8, with a standard deviation of 4.6. For the 47 with this case's charges, the mean error was +7.4, with a standard deviation of 4.2. For the 11 with this ion, the mean error was +6.0, with a standard deviation of 3.2. For the 20 with this ligand, the mean error was +7.0, with a standard deviation of 3.0.", "log₁₀ K of binding": {"ωB97M-V": 20.6, "PBE0-D3(BJ)": 22.0, "r²SCAN-D4": 22.1, "LC-ωPBE-D3(BJ)": 22.1, "CCSD(T)": 21.9}, "agreement": "The 5 methods agree in sign, and span 1.5, or 7% of ωB97M-V's value. They share the structures and the model of the water, whose errors aren't in that spread.", "in_another_continuum": {"ωB97M-V in C-PCM": 25.9}}], "free_energy's_parts_kJ_per_mol": {"ωB97M-V energy in a vacuum": -599.3, "ωB97M-V SMD solvation": 483.5, "B3LYP-D4 nuclear motion, with spin and symmetry": -1.9, "total with no outer waters": -117.7, "ωB97M-V change to the model with outer waters": 47.9, "total with 12 outer waters": -69.8}, "species": [{"species": "[Pd(C₂H₄NO₂)(H₂O)₂]⁺", "spin": "singlet", "spins_tried": ["singlet"], "coordination_number": 4, "shape": "square planar", "opposite_each_other": ["H₂O and amine N of C₂H₄NO₂", "H₂O and carboxyl O of C₂H₄NO₂"], "bonds_to_the_centre": [{"donor": "carboxyl O of C₂H₄NO₂", "B3LYP-D4_lengths_Å": [1.984], "ωB97M-V_bond_orders": [0.42]}, {"donor": "amine N of C₂H₄NO₂", "B3LYP-D4_lengths_Å": [2.014], "ωB97M-V_bond_orders": [0.48]}, {"donor": "H₂O", "B3LYP-D4_lengths_Å": [2.084, 2.094], "ωB97M-V_bond_orders": [0.26, 0.25]}], "ωB97M-V_charges_e": {"Pd": 0.98, "C₂H₄NO₂": -0.33, "H₂O, on average": 0.18}, "most_positive_proton": {"on": "O", "ωB97M-V_charge_e": 0.449, "B3LYP-D4_bond_length_Å": 0.974}, "ωB97M-V_levels_eV": {"highest filled": -10.255, "lowest empty": -0.275}, "ωB97M-V_dipole_D": 15.88, "ωB97M-V_SMD_solvation_energy_kJ_per_mol": -381.9, "CCSD_T1_diagnostic": 0.02, "B3LYP-D4_zero_point_energy_kJ_per_mol": 320.6, "symmetry_number": 1, "searched": {"relaxations by the learned potential": 352, "constitutions ranked by DFT": 30, "forms that DFT began to relax": 7}, "its_clusters_with_outer_waters": [{"hydrogen_bonds_given_to_the_outer_waters": 5, "hydrogen_bonds_taken_from_them": 3, "ωB97M-V_charge_on_them_e": 0.27, "B3LYP-D4_bonds_to_the_centre_Å": {"carboxyl O of C₂H₄NO₂": [1.986], "amine N of C₂H₄NO₂": [2.019], "H₂O": [2.054, 2.089]}, "ωB97M-V_chemical_potential_less_that_with_no_outer_waters_kJ_per_mol": -17.2}]}, {"species": "C₂H₄NO₂⁻", "spin": "singlet", "most_positive_proton": {"on": "N", "ωB97M-V_charge_e": 0.298, "B3LYP-D4_bond_length_Å": 1.021}, "ωB97M-V_most_negative_donor's_charge_e": -0.8, "ωB97M-V_levels_eV": {"highest filled": -9.152, "lowest empty": 1.204}, "ωB97M-V_dipole_D": 8.14, "ωB97M-V_SMD_solvation_energy_kJ_per_mol": -314.9, "CCSD_T1_diagnostic": 0.0159, "B3LYP-D4_zero_point_energy_kJ_per_mol": 174.2, "symmetry_number": 1, "searched": {"relaxations by the learned potential": 132, "constitutions ranked by DFT": 1, "forms that DFT began to relax": 1}, "its_clusters_with_outer_waters": [{"hydrogen_bonds_given_to_the_outer_waters": 0, "hydrogen_bonds_taken_from_them": 6, "ωB97M-V_charge_on_them_e": -0.44, "ωB97M-V_chemical_potential_less_that_with_no_outer_waters_kJ_per_mol": -21.5}, {"hydrogen_bonds_given_to_the_outer_waters": 0, "hydrogen_bonds_taken_from_them": 6, "ωB97M-V_charge_on_them_e": -0.46, "ωB97M-V_chemical_potential_less_that_with_no_outer_waters_kJ_per_mol": -17.7}, {"hydrogen_bonds_given_to_the_outer_waters": 0, "hydrogen_bonds_taken_from_them": 5, "ωB97M-V_charge_on_them_e": -0.42, "ωB97M-V_chemical_potential_less_that_with_no_outer_waters_kJ_per_mol": -10.9}]}, {"species": "[Pd(C₂H₄NO₂)₂]", "spin": "singlet", "spins_tried": ["singlet"], "coordination_number": 4, "shape": "square planar", "opposite_each_other": ["amine N of C₂H₄NO₂ and amine N of C₂H₄NO₂", "carboxyl O of C₂H₄NO₂ and carboxyl O of C₂H₄NO₂"], "bonds_to_the_centre": [{"donor": "carboxyl O of C₂H₄NO₂", "B3LYP-D4_lengths_Å": [2.019, 2.019], "ωB97M-V_bond_orders": [0.35, 0.35]}, {"donor": "amine N of C₂H₄NO₂", "B3LYP-D4_lengths_Å": [2.055, 2.055], "ωB97M-V_bond_orders": [0.38, 0.38]}], "ωB97M-V_charges_e": {"Pd": 0.91, "C₂H₄NO₂, on average": -0.45}, "most_positive_proton": {"on": "N", "ωB97M-V_charge_e": 0.351, "B3LYP-D4_bond_length_Å": 1.024}, "ωB97M-V_levels_eV": {"highest filled": -9.787, "lowest empty": 0.402}, "ωB97M-V_dipole_D": 0.0, "ωB97M-V_SMD_solvation_energy_kJ_per_mol": -151.7, "CCSD_T1_diagnostic": 0.0191, "B3LYP-D4_zero_point_energy_kJ_per_mol": 373.5, "symmetry_number": 2, "searched": {"relaxations by the learned potential": 264, "constitutions ranked by DFT": 19, "forms that DFT began to relax": 9}, "other_forms": [{"form": "[Pd(C₂H₄NO₂)₂(H₂O)]", "spin": "singlet", "shape": "square planar", "donors": {"amine N of C₂H₄NO₂": 2, "carboxyl O of C₂H₄NO₂": 1, "H₂O": 1}, "free_energy_above_it_with_no_outer_waters_kJ_per_mol": {"ωB97M-V": 36.1, "PBE0-D3(BJ)": 33.3, "r²SCAN-D4": 33.4, "LC-ωPBE-D3(BJ)": 37.3}}], "B3LYP-D4_harmonic_wavenumbers_cm⁻¹": "40 81 96 102 114 162 223 233 348 348 397 478 485 519 532 591 592 643 691 741 778 917 918 946 952 1054 1055 1122 1131 1162 1164 1312 1313 1328 1340 1374 1383 1417 1422 1578 1578 1656 1665 3082 3082 3145 3145 3471 3472 3537 3537", "B3LYP-D4_atoms_Å": "Pd 0.000 0.000 0.000; N -1.057 1.163 -1.325; C -2.090 1.925 -0.584; C -1.724 2.076 0.888; O -0.814 1.268 1.344; O -2.304 2.899 1.600; H -0.396 1.802 -1.776; H -1.481 0.607 -2.073; H -3.038 1.367 -0.620; H -2.260 2.913 -1.034; N 1.056 -1.163 1.325; C 2.088 -1.927 0.585; C 1.723 -2.077 -0.888; O 0.815 -1.268 -1.344; O 2.302 -2.902 -1.599; H 0.394 -1.802 1.776; H 1.480 -0.608 2.073; H 2.256 -2.915 1.034; H 3.037 -1.371 0.621", "its_clusters_with_outer_waters": [{"hydrogen_bonds_given_to_the_outer_waters": 3, "hydrogen_bonds_taken_from_them": 6, "ωB97M-V_charge_on_them_e": -0.18, "B3LYP-D4_bonds_to_the_centre_Å": {"carboxyl O of C₂H₄NO₂": [2.016, 2.028], "amine N of C₂H₄NO₂": [2.047, 2.058]}, "ωB97M-V_chemical_potential_less_that_with_no_outer_waters_kJ_per_mol": -4.0}], "the_first_cluster's_B3LYP-D4_atoms_Å": "Pd 0.000 0.000 0.000; N -1.401 0.875 -1.209; C -1.964 2.058 -0.530; C -1.845 1.934 0.978; O -0.988 1.060 1.418; O -2.510 2.646 1.741; H -1.005 1.128 -2.130; H -2.141 0.168 -1.374; H -3.014 2.228 -0.807; H -1.392 2.955 -0.817; N 1.390 -0.903 1.221; C 2.458 -1.512 0.400; C 2.027 -1.692 -1.046; O 0.950 -1.071 -1.420; O 2.700 -2.375 -1.827; H 0.897 -1.624 1.779; H 1.782 -0.235 1.888; H 2.776 -2.482 0.809; H 3.338 -0.850 0.387; O -0.176 1.470 -3.786; H -0.673 2.084 -4.346; H -0.152 0.624 -4.294; O -3.312 -1.282 -1.723; H -2.555 -1.749 -2.150; H -3.427 -1.718 -0.847; O -3.701 -2.445 0.774; H -3.387 -3.361 0.802; H -3.199 -1.980 1.488; O -2.161 2.258 4.498; H -1.255 1.880 4.495; H -2.325 2.437 3.544; O -1.056 -2.416 -2.873; H -0.350 -2.036 -2.311; H -0.883 -1.992 -3.742; O -2.279 -1.144 2.713; H -1.866 -0.347 2.327; H -2.761 -0.823 3.517; O 2.362 -2.076 -4.545; H 3.111 -1.525 -4.816; H 2.457 -2.174 -3.565; O -4.293 4.554 0.770; H -3.750 5.244 0.360; H -3.644 3.886 1.087; O -3.574 -0.053 4.857; H -3.329 -0.428 5.717; H -3.097 0.816 4.808; O -0.132 -2.836 2.782; H -0.932 -2.261 2.865; H 0.194 -2.948 3.688; O -0.066 -0.983 -5.048; H 0.847 -1.360 -4.938; H -0.276 -1.062 -5.991; O 0.337 1.062 3.890; H -0.081 1.056 3.002; H 0.344 0.130 4.158"}], "notes_on_the_results": {"doubts": ["[Pd(C₂H₄NO₂)(H₂O)₂]⁺: It has an imaginary wavenumber of 109i cm⁻¹, which was counted as real, so it may not be a minimum."]}, "run_times": ["a search by a learned potential (OrbMol-v2, with a cheap continuum), with single points and forces by B3LYP-D4 in C-PCM water in PySCF, 2 runs (19 atoms): 293 to 311 s each on 8 vCPUs (AMD EPYC, Intel Xeon).", "relaxation of the likeliest forms by B3LYP-D4 in C-PCM water, in PySCF, 4 runs (16 to 25 atoms): 64 to 763 s each on 8 vCPUs (AMD EPYC, Intel Xeon).", "a search by a learned potential (OrbMol-v2, with a cheap continuum), with single points by B3LYP-D4 in C-PCM water in PySCF, 2 runs (3 to 9 atoms): 18 to 51 s each on 8 vCPUs (AMD EPYC).", "relaxation of the likeliest forms by B3LYP-D4 in C-PCM water, in PySCF, 2 runs (3 to 9 atoms): 17 to 30 s each on 4 vCPUs (AMD EPYC).", "vibrations by B3LYP-D4 in C-PCM water, in PySCF, 2 runs (3 to 9 atoms): 5 to 64 s each on 4 vCPUs (AMD EPYC, Intel Xeon).", "def2-TZVPD single points in PySCF, in four functionals in SMD water, and in ωB97M-V also in C-PCM and a vacuum, 9 runs (3 to 22 atoms): 11 to 1,205 s each on 4 vCPUs (AMD EPYC).", "vibrations by B3LYP-D4 in C-PCM water, in PySCF, 3 runs (16 to 22 atoms): 191 to 518 s each on 16 vCPUs (AMD EPYC, Intel Xeon).", "a search of outer waters by a learned potential (OrbMol-v2, with a cheap continuum), 5 runs (45 to 55 atoms): 724 to 1,191 s each on 32 vCPUs (AMD EPYC).", "relaxation with outer waters by B3LYP-D4 in C-PCM water, in PySCF, 5 runs (45 to 55 atoms): 525 to 1,038 s each on 16 vCPUs (AMD EPYC).", "vibrations with outer waters by B3LYP-D4 in C-PCM water, in PySCF, 7 runs (45 to 55 atoms): 1,414 to 2,529 s each on 32 vCPUs (AMD EPYC, Intel Xeon).", "def2-TZVPD single points in PySCF, in three functionals in SMD water, 4 runs (45 to 52 atoms): 602 to 1,349 s each on 16 vCPUs (AMD EPYC).", "a search by a learned potential (OrbMol-v2, with a cheap continuum), with single points and forces by B3LYP-D4 in C-PCM water in PySCF (25 atoms): 524 s on 16 vCPUs (Intel Xeon).", "def2-TZVPD single points in PySCF, in three functionals in SMD water (55 atoms): 839 s on 32 vCPUs (AMD EPYC)."]}